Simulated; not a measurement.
{"formula": "Cu5F8", "space_group": "C2/m", "property": "magnetic moments under pressure", "method": {"name": "r²SCAN, from cells of slightly less and more volume with the shape and atoms relaxed, at 0 K", "program": "dft", "known_error": "In our tests of r²SCAN on three strongly magnetic metals, the net moment's fall with pressure was within 12% of the measured one in two of them, but three times too small in YFe₂, and in 29 crystals whose d ln m/d ln V was 1 or more, another meta-GGA found no magnetic order in half, and typically differed by a factor of two in the rest."}, "notes": ["The remaining notes are on the crystal's structure and ground state.", "Without a U, r²SCAN can turn an insulating oxide or halide with moments into a metal.", "r²SCAN can give a metal moments that are too large, or that the real one lacks, and can choose the wrong order."], "caution": "Some of these results are doubtful; see the notes after them.", "structure": {"cell": {"a": 9.729, "b": 6.22, "c": 7.298, "beta": 130.4}, "sites": [["Cu", "2a", 0, 0, 0], ["Cu", "4h", 0, 0.2427, 0.5], ["Cu", "4i", 0.3086, 0, 0.0084], ["F", "4i", 0.1801, 0, 0.6611], ["F", "4i", 0.3388, 0, 0.3119], ["F", "8j", 0.0569, 0.2165, 0.8691]], "relaxed_in": "r²SCAN", "starting_structure": "a calculated one from the Alexandria database"}, "values": {"log_moment_slope_with_log_volume": 0.04, "hydrostatic_bulk_modulus_GPa": 8.6}, "ground_state": {"method": "r²SCAN", "program": "dft", "energy_above_hull_meV_per_atom": 122, "magnetic_order": "ferromagnetic"}, "notes_on_the_results": {"notes": ["With 0.5% less and more volume (steps of 0.005 in ln V), and the shape and atoms relaxed, in the same magnetic order, the pressure changes by +0.044 and −0.041 GPa, which is a bulk modulus of 8.6 GPa. Each 1% of volume changes a by 1.01%, b by −0.16% and c by −0.01%, and the angles too.", "The integral of the spin density's size, which is 0.25 μB per atom, changes by −0.02% when squeezed and by +0.02% when stretched, so d ln m/d ln V is 0.04. The net moment doesn't change.", "The usual steps of 2%, with a looser tolerance on the forces, were set aside, since their pressures changed unevenly. That may be the crystal's own response, in which case these results hold only for small changes of volume, or it may be numerical, as where a run ends in a higher electronic state.", "Its elastic constants didn't settle whether the structure is mechanically stable, and these results are for it with its symmetry kept.", "The three cells that give the values were all relaxed in the DFT code. The run times, inputs and messages also cover those of the larger steps.", "The remaining notes are on the crystal's structure and ground state.", "Started from a learned potential's guess instead, DFT relaxes the crystal into another form, with space group C2/m and 11.73 Å³ per atom, which is 29 meV per atom lower, and which the energy above the hull doesn't count."]}, "run_times": {"this_property": ["r²SCAN relaxation in a fixed cell, 9 runs (13 atoms, 567 k-points, spin-polarised): from 38 s (1 step) to 99 s (4 steps) on 16 vCPUs (AMD EPYC), summing to 12 min.", "r²SCAN relaxation in a fixed cell, 5 runs (13 atoms, 567 k-points, spin-polarised): from 36 s to 2.3 min (both of those: 3 steps) on 16 vCPUs (Intel Xeon), summing to 7.4 min.", "Together these used 5.1 vCPU-hours."]}}